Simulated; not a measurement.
{"formula": "KNa2BN2", "space_group": "I4/mmm", "property": "dielectric response", "method": {"name": "r²SCAN perturbation theory, at 0 K", "program": "dft", "known_error": "In our tests against measurements, in r²SCAN, electronic permittivities of main-group and closed-shell compounds were typically 4% too high (65 crystals), and static ones under 20 were 4% off (85, mostly measured at room temperature)."}, "notes": ["The indices and the reflectance, at normal incidence, hold well below the gap and above the vibrations, and the polarisability is by Clausius and Mossotti's relation. A single permittivity is a mean over directions, and the single index and the reflectance follow from the mean electronic permittivity. The principal indices are listed lowest first, and the birefringence is their spread.", "Tensors have x along a and y in the plane of a and b, and a Born tensor is that of the atom at its site's listed position, with a row for each direction of the field.", "The listed frequencies are harmonic, at Γ and transverse, with each degenerate set given once. Stability away from Γ wasn't calculated.", "The remaining notes are on the crystal's structure and ground state.", "The gap in r²SCAN is typically 20 to 30% too narrow, by our tests."], "values": {"static_permittivity": 8.92, "electronic_permittivity": 3.01, "ionic_permittivity": 5.91, "refractive_index": 1.74, "principal_refractive_indices": [1.688, 1.688, 1.825], "birefringence": 0.137, "reflectance_below_the_gap": 0.072, "electronic_polarisability_Å3_per_formula_unit": 8.7, "static_permittivity_tensor": [[6.84, 0, 0], [0, 6.84, 0], [0, 0, 13.1]], "electronic_permittivity_tensor": [[2.85, 0, 0], [0, 2.85, 0], [0, 0, 3.33]], "born_charges_e": [{"site": "K", "mean": 1.11, "tensor": [[1.2, 0, 0], [0, 1.2, 0], [0, 0, 0.92]]}, {"site": "Na", "mean": 0.98, "tensor": [[0.93, 0, 0], [0, 0.93, 0], [0, 0, 1.06]]}, {"site": "B", "mean": 0.65, "tensor": [[-0.36, 0, 0], [0, -0.36, 0], [0, 0, 2.69]]}, {"site": "N", "mean": -1.86, "tensor": [[-1.35, 0, 0], [0, -1.35, 0], [0, 0, -2.87]]}], "infrared_active_frequencies_cm-1": [90, 120, 261, 280, 611, 1690], "permittivity_that_each_adds": [2.56, 0.86, 1.78, 0.6, 0.02, 0.1], "other_optical_frequencies_cm-1": [178, 201, 273, 1048], "highest_polar_longitudinal_frequency_cm-1": 1766}, "structure": {"cell": {"a": 4.206, "c": 10.272}, "sites": [["K", "2a", 0, 0, 0], ["Na", "4d", 0, 0.5, 0.25], ["B", "2b", 0, 0, 0.5], ["N", "4e", 0, 0, 0.3691]], "relaxed_in": "r²SCAN", "starting_structure": "a calculated one from the Materials Project"}, "ground_state": {"method": "r²SCAN", "program": "dft", "energy_above_hull_meV_per_atom": 0, "magnetic_order": "none"}, "notes_on_the_results": {"notes": ["Of the 5.91 that the ions add to the mean permittivity, 2.56 comes from the vibration at 90 cm⁻¹ (kinetic energy 62% K and 24% N), 1.78 from that at 261 cm⁻¹ (46% N, 39% Na and 14% B) and 0.86 from that at 120 cm⁻¹ (67% K and 24% Na). The polar vibrations' mean frequency, weighted by what each adds and taken over inverse squares, is 120 cm⁻¹.", "The lowest optical vibration's kinetic energy is 62% K and 24% N, and the highest one's 73% B and 27% N.", "The structure's symmetry forbids piezoelectricity."]}, "run_times": {"this_property": ["r²SCAN DFPT Γ-point phonons, permittivity and Born charges with their ground state (6 atoms, 200 k-points, further k-points of its own for the field's response): 14 s on 16 vCPUs (AMD EPYC)."]}}